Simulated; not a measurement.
{"material": "amorphous Ti₉₁Al₉ oxide", "nominal_atomic_percent": {"Al": 3.05, "O": 66.16, "Ti": 30.8}, "how_its_cells_were_made": "The learned potential PET-MAD-S 1.6 cooled 6 melts of about 100 atoms (starting temperature 2800 to 3200 K) at 61 to 71 K/ps, with its pressure corrected to DFT's, to 45% of their starting temperature, and then to 300 K in a few ps. VASP, in r²SCAN+rVV10 without spin, then relaxed each glass's atoms and volume at 0 K. Springs kept the hot anions from pairing. So fast a quench leaves more disorder than a real glass has, and the composition may really crystallise or unmix.", "cell": "Number 2 of 6. One cell's values scatter about the glass's.", "atoms_in_the_cell": {"Al": 2, "O": 65, "Ti": 31}, "structure": {"method": "A learned potential's quench, last relaxed in r²SCAN+rVV10 by our DFT code.", "cubic_cell_side_angstrom": 10.343, "positions_angstrom": {"Al": [[4.42, 8.48, 6.52], [2.65, 7.28, 2.39]], "O": [[10.22, 7.89, 7.59], [5.01, 6.77, 9.23], [1.9, 7.17, 6.38], [5.4, 4.38, 0.4], [0.27, 3.49, 9.3], [8.29, 9.41, 7.97], [7.08, 8.76, 3.1], [3.62, 6.83, 3.82], [4.34, 1.0, 3.75], [3.42, 9.44, 9.68], [6.33, 6.96, 1.39], [10.12, 8.21, 5.02], [0.1, 6.26, 9.59], [3.0, 3.63, 2.95], [8.64, 8.28, 0.13], [9.83, 5.05, 7.52], [0.71, 8.62, 0.01], [3.9, 1.47, 0.96], [4.44, 6.73, 6.54], [1.95, 4.58, 7.18], [4.46, 1.93, 6.0], [3.08, 3.68, 10.33], [6.87, 1.05, 4.25], [1.66, 1.19, 9.97], [6.2, 6.37, 4.16], [8.38, 3.45, 0.1], [6.54, 4.69, 6.42], [4.53, 4.41, 8.27], [9.78, 4.79, 3.37], [0.83, 10.15, 7.93], [8.65, 6.2, 5.25], [4.09, 1.76, 8.65], [6.55, 1.54, 9.47], [8.71, 2.21, 2.25], [7.39, 4.44, 2.43], [1.62, 10.08, 5.02], [9.43, 2.36, 7.01], [9.17, 7.53, 2.73], [4.96, 9.01, 4.88], [7.34, 5.37, 9.16], [1.41, 5.56, 4.55], [6.18, 9.15, 9.79], [7.76, 9.05, 5.45], [6.2, 2.23, 1.45], [4.95, 9.06, 1.76], [5.48, 9.7, 7.2], [2.56, 9.01, 2.59], [6.92, 1.2, 6.76], [0.72, 3.47, 1.68], [8.93, 5.63, 0.85], [1.04, 6.66, 2.22], [1.94, 1.17, 2.41], [8.1, 3.27, 4.68], [0.92, 2.57, 4.52], [2.04, 2.08, 7.39], [7.61, 0.11, 1.43], [7.02, 7.19, 7.24], [10.08, 9.98, 2.75], [9.22, 0.68, 9.78], [2.47, 6.27, 8.98], [3.67, 4.19, 5.53], [2.99, 9.38, 7.08], [9.42, 0.55, 4.88], [3.57, 6.79, 0.96], [5.67, 3.59, 3.92]], "Ti": [[8.36, 1.78, 5.72], [2.63, 0.48, 8.57], [10.15, 7.31, 0.87], [6.03, 5.83, 7.84], [8.0, 1.59, 0.41], [8.53, 7.87, 6.5], [9.88, 9.43, 9.15], [3.57, 0.09, 2.33], [0.73, 0.73, 3.85], [4.1, 2.88, 4.22], [6.77, 10.34, 8.31], [1.04, 6.21, 7.86], [8.83, 9.21, 3.83], [10.12, 6.56, 3.97], [6.91, 5.36, 0.82], [6.99, 2.51, 3.04], [7.26, 4.98, 4.85], [1.25, 8.99, 6.46], [0.56, 3.29, 7.58], [4.99, 2.54, 10.28], [2.09, 2.36, 0.89], [9.23, 4.85, 9.31], [1.25, 3.98, 3.52], [4.54, 8.27, 0.02], [3.58, 3.16, 7.26], [3.73, 5.42, 9.9], [7.15, 8.81, 1.07], [9.23, 3.95, 1.81], [3.12, 5.98, 5.42], [5.58, 0.5, 5.46], [5.56, 7.82, 3.46]]}}, "density": {"method": "The volume that VASP's r²SCAN+rVV10 gave after the learned potential's quench.", "known_error": "It was 4% from the measured density (root mean square) in 45 oxide glasses and dense films.", "g_per_cm3": 3.87}, "thermal_conductivity": {"method": "Calculated by the harmonic theory of Allen and Feldman, in r²SCAN+rVV10 without spin, by our plane-wave PAW DFT code. That relaxed the cell's atoms again at its volume, to 0.003 eV/Å, and found its force constants by perturbation theory, at 500 eV and Γ. They were interpolated to 4×4×4 wavevectors, with the long-ranged forces of the Born charges. A mode's diffusivity sums its couplings to the others by the heat flux, and we gave that sum's delta function a Gaussian's standard deviation of 1.3 meV, which is four spacings of the lower half of the modes. The modes have Bose–Einstein statistics, and the structure is frozen at every temperature. Anharmonicity, the long free paths of sound waves, any electrons' heat and a film's interfaces are left out.", "known_error": "It usually reads low, and it failed its check on films. For about 55 bulk oxide glasses at room temperature, it gave a median 0.8 of the measured value, and 0.65 to 1.1 for eight in ten. About a quarter of those were measured as diffusivities, which we multiplied by our own heat capacities. For 19 oxide and nitride films the median was 0.8 too, but that range was 0.5 to 1.6, and it predicted the changes between one laboratory's films no better than assuming none. In–Zn and In–Ga–Zn oxides read 0.45 to 0.75, and no oxide of Hf or Zr could be checked. Other temperatures are nearly unchecked, and the cold values can be much lower still, as Si₃N₄'s was at 100 K.", "at_300_k_w_per_m_k": 1.24, "along_x_y_and_z_at_300_k_w_per_m_k": [1.25, 1.28, 1.21], "by_temperature_w_per_m_k": {"100 K": 0.543, "150 K": 0.805, "200 K": 1.0, "250 K": 1.14, "300 K": 1.24, "400 K": 1.38, "500 K": 1.45, "600 K": 1.5}}, "dielectric_response": {"method": "Perturbation theory in r²SCAN+rVV10 by our DFT code, on a shifted 2×2×2 mesh, with the ions' part from the harmonic modes at Γ. One soft mode can dominate that part in a cell.", "known_error": "These weren't themselves checked against measurements. In 356 oxide cells both constants were a median 2% above those of a method in VASP, whose static constant erred by about 25% against measured oxides. That one was 1.6 to 1.8 times too high for five of nine films with much La or Zr, and only 0.4 to 0.6 of the four highest measured constants, those of Nb₂O₅, SrTa₂O₆, LaLuO₃ and a bismuth borate.", "electronic_dielectric_constant": 5.45, "static_dielectric_constant": 27.4, "mean_born_charges_e": {"Al": 3.3, "O": -2.62, "Ti": 5.29}}, "run_times": ["r²SCAN+rVV10 relaxation, perturbation theory with a field and Allen–Feldman sums in our DFT code (98 atoms): 394 s on 16 vCPUs (AMD EPYC)."]}